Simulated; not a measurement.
{"formula": "CdSe", "space_group": "P6_3mc", "property": "the elastic constants, and the bulk, shear and Young's moduli", "method": {"name": "small strains, starting from the crystal as relaxed in r²SCAN", "program": "our DFT code", "run_in": "r²SCAN", "as_run": ["Our DFT code strained the relaxed crystal, in r²SCAN."], "in_general": "The cell is strained slightly along each independent direction, its atoms are relaxed, and the elastic constants are read from the stresses, in the ground state's own method and magnetic order. The moduli are Hill's means for a dense polycrystal at 0 K. They say how a perfect crystal gives at first, and nothing of when it yields or breaks. Our DFT code, VASP or ABINIT gives the forces and stresses, and our own scripts fit the constants to them. Outside our DFT code they also relax the atoms, and they correct VASP's stress for its cutoff."}, "notes": ["Our DFT code strained the relaxed crystal, in r²SCAN."], "values": {"bulk_modulus_in_GPa": 51, "shear_modulus_in_GPa": 15, "Young's_modulus_in_GPa": 41}, "structure": {"cell": {"a": 4.342, "c": 7.076}, "sites": [["Cd", "2b", "1/3", "2/3", 0], ["Se", "2b", "1/3", "2/3", 0.376]], "relaxed_in": "r²SCAN", "starting_structure": "a measured one from the Crystallography Open Database"}, "notes_on_the_results": {"notes": ["Elastic constants in GPa (atoms relaxed under strains of about 1%, x along a and y in the plane of a and b): C₁₁ = 72.4, C₁₂ = 43.7, C₁₃ = 37.0, C₃₃ = 81.3, C₄₄ = 12.9.", "A polycrystal, by Hill's mean: bulk modulus 51.3 GPa, shear modulus 15.0 GPa, Young's modulus 40.9 GPa, Poisson's ratio 0.37."]}, "run_times": {"this_calculation": ["Our DFT code, r²SCAN relaxation in a fixed cell for the elastic constants, 5 runs (4 atoms, 196 k-points): from 8 s (1 step) to 97 s (3 steps) on 4 vCPUs (Intel Xeon), summing to 4.5 min."]}}